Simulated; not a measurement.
{"property": "binding of a point defect to a dislocation", "host": "ZnS", "host_structure": "zinc-blende", "dislocation": "perfect screw dislocation", "burgers_vector": "1/2⟨110⟩, 3.81 Å long", "line": "⟨110⟩", "form": "shuffle set, in the middle of a six-membered ring (rings as seen along the line)", "defect": "Ga in place of Zn", "series": ["Substitutes for Zn, and its vacancy, at the perfect screw dislocation (shuffle set) in ZnS, by defect", "Ga in place of Zn at the dislocations of ZnS, by dislocation"], "definition": "The defect's energy in the perfect crystal less that at its best place found at the core, each over the same cell without it, so that a positive value means attraction. The defect is defined by the atoms added and removed, and may take any shape. The main value has the Fermi level at the middle of each method's own gap, and on each side the charge that HSE06 makes stable there, among those found. The cores' own bands keep their filling.", "cell": "A periodic cell of 576 atoms, 15.2 Å long along the line, has two straight dislocations of opposite sign. Each lies 19 Å from the nearest other, and the cell was strained to cancel its mean stress, except along the line. They were begun undissociated, and the cell is too small for widely split partials. One dislocation takes the defect.", "method": "Plane-wave PAW DFT in our DFT code, at 0 K, with no vibrations or spin–orbit coupling. Every run has a cutoff of 330 eV (the middle of its fade, and below the program's default for many elements) and Gaussian smearing of 0.01 eV. r²SCAN relaxed the structures, at its own lattice. The values in HSE06 and a dielectric-dependent r²SCAN hybrid (18.4% exact exchange, which is 1/ε∞ in r²SCAN) are single points on those. Each supercell's energy follows our DFT code's search for lower electronic states, magnetic ones included. The reference is a perfect supercell of 576 atoms with the same length along the line. Forces are under 0.02 eV/Å, at the k-point (¼, ¼, ¼). Charged cells have Kumagai and Oba's correction, with r²SCAN's static permittivity (a mean of 8.5), and the two cells are aligned by the potential at the atoms farthest from the cores. A charge counts only where our own test finds its carriers bound to the defect, and not spread through the cell or along a core. A carrier that only a hybrid's own relaxation would trap is missed.", "search": "At the core the learned potential PET-MAD made 58 relaxations, from unlike sites and from random leaps. At each charge of the main search another learned potential relaxed 36 starts. DFT relaxed 25 structures: the lowest of those and some sites picked for their strain or bonding, and at other charges its own lowest and some with a bond opened. The perfect crystal was searched likewise, with 8 in DFT.", "known_errors": "This kind of calculation missed its small check against measurements. In Si, r²SCAN binds neutral O 44% and neutral B 90% more strongly than measured, and neutral Au 53% more weakly, though measurements average over sites. A weaker check of sites, mostly against images of nitride alloys, passed with 9 of 10: in eight cases in GaN, AlN and diamond (four from one experiment) r²SCAN puts the solute on the observed side of the core, as its size alone would, and in GaN it picks the dislocation that gathers more Al, but not the one that gathers more Mg. Binding energies in other hosts, and the charge levels, are unchecked. In 15 repeats, a cell with 1.8 times the atoms changed r²SCAN's binding by 0.025 eV (3%) on average, and by up to 0.08 eV (20%) for a charged dopant in GaAs. In 5, a longer line changed it by 0.016 eV (1%) on average. In 29 random cases, two searches from different seeds, one twice as wide and neither with exchanges of atoms, gave main values within 0.05 eV in 25. For a vacancy and an interstitial in SiC they differed by 0.6 and 0.7 eV (19 and 66%). In 6 cases the energy at some charge differed by over 0.1 eV, so the other charges and the levels are less sure. On 67 bindings in 14 semiconductors, r²SCAN in VASP differed by 0.024 eV (2%) on average, and at most by 0.18 eV (43%), for Cu in InP. That leaves out five in which VASP ended in another spin state, and those in which it gave no value. In 58 tests of r²SCAN, PBEsol and RPBE on small cells, these settings gave forces within 0.5% of those at 600 eV with the default cores.", "charge": {"at_the_core": 1, "in_the_perfect_crystal": 1}, "binding_energy_eV": {"r²SCAN": 0.09, "HSE06": 0.05, "dielectric-dependent r²SCAN hybrid": 0.08}, "agreement": "All find attraction. They span 0.04 eV, or 55% of their mean size.", "second_code": {"about": "r²SCAN single points on the same structures and k-points, in VASP at 520 eV with its own PAW files and from the same starting moments, with the charge +1 on both sides.", "binding_eV": {"VASP": 0.08, "our DFT code": 0.09}}, "by_charge": {"+1": {"r²SCAN at the core": "4 S at 2.25–2.34 Å, 0.0 μB", "r²SCAN in the perfect crystal": "4 S at 2.30 Å, 0.0 μB", "binding_eV": {"r²SCAN": 0.09, "HSE06": 0.05}}, "0": {"r²SCAN at the core": "3 S at 2.24–2.40 Å, 1.0 μB", "r²SCAN in the perfect crystal": "4 S at 2.46–2.47 Å, 1.0 μB", "binding_eV": {"r²SCAN": 0.94}}, "−1": {"r²SCAN at the core": "3 S + 1 Zn at 2.26–2.50 Å, 0.0 μB", "r²SCAN in the perfect crystal": "3 S + 3 Zn at 2.49–2.83 Å, 0.0 μB", "binding_eV": {"r²SCAN": 2.21, "HSE06": 2.02}}, "−3": {"r²SCAN at the core": "leaves electrons in a band", "r²SCAN in the perfect crystal": "leaves electrons in a band"}}, "charge_levels": {"about": "Transitions between the charges that count, in eV above the perfect crystal's valence edge, so with no shallow, hydrogen-like ones. HSE06 has only the charges that r²SCAN makes stable, or nearly so, in or near its gap, at the core or in the crystal. The core's are given only within the window in which the clean core stays neutral, as judged by the clean array's bands and by opening a bond to trap two carriers. Here it's narrowed by a deeper trap, which separate runs found by relaxing a guest's charged form without the guest.", "r²SCAN": {"crystal's_gap": 2.71, "in_the_perfect_crystal": {"+1/−1": 2.68}, "window": [0.12, 2.52], "at_the_core": {"+1/−1": 1.61}, "binding_eV_with_the_Fermi_level_at_the_window's_ends": [0.09, 1.9]}, "HSE06": {"crystal's_gap": 3.38, "in_the_perfect_crystal": {"+1/−1": 3.22}, "window": [0.43, 3.19], "at_the_core": {"+1/−1": 2.24}, "binding_eV_with_the_Fermi_level_at_the_window's_ends": [0.05, 1.95]}}, "by_place": {"about": "r²SCAN's binding at each unlike place that it relaxed, with the charge +1 there and in the perfect crystal.", "columns": ["x from the core's middle (Å)", "y", "the clean site's volume (% over the crystal's)", "nearest atoms", "binding (eV)"], "rows": [[3.5, 2.1, 0.7, "4 S at 2.25–2.34 Å", 0.09], [-3.2, 2.3, -2.5, "4 S at 2.30 Å", 0.06], [10.3, -7.1, 0.0, "4 S at 2.29–2.31 Å", 0.0, "between the dislocations"], [-4.1, -4.0, 0.9, "4 S at 2.28–2.33 Å", -0.03], [0.1, 2.2, 0.8, "4 S at 2.23–2.41 Å", -0.04], [-1.9, -0.8, 0.5, "4 S at 2.22–2.43 Å", -0.06]]}, "structures_in_r²SCAN": {"about": "Of the main states. Atoms are given in Å from the guest, with z along the line, and at the core y normal to {111}. The crystal's nearest neighbours are 2.33 Å apart. A Löwdin charge depends on its basis, and suits only a comparison of the two places.", "clean_core": {"period_ang": 3.81, "in_7.62_ang_of_line": {"rings_of_3_4_5_or_7_atoms": {}, "atoms_without_their_four_usual_neighbours": {}}, "shortest_and_longest_bonds_ang": {"Zn–S": [2.28, 2.53]}, "least_and_greatest_bond_angle_deg": [91, 132]}, "at_the_core": {"ang_from_the_core's_middle": 4.1, "clean_site's_Voronoi_volume_percent_over_the_crystal's": 0.7, "clean_site's_neighbours": {"S": 4}, "electron's_potential_energy_at_the_clean_site_over_the_far_atoms'_eV": 0.01, "nearest_atoms": "4 S at 2.25–2.34 Å", "ang_off_its_site": 0.08, "host_atoms_that_moved_over_0.3_bonds": 0, "Lowdin_charge_e": 0.35, "moment_added_to_the_cell_muB": 0.0, "charge_correction_eV": 0.09, "atoms": ["Ga 0.00 0.00 0.00", "S -2.08 -0.85 0.13", "S 1.10 -0.74 1.86", "S -0.05 2.32 0.25", "S 1.14 -0.72 -1.92", "Zn 1.22 -3.11 1.38", "Zn -3.36 0.07 -1.52", "Zn -1.18 3.17 -1.64", "Zn -2.04 -3.06 -0.82", "Zn 3.33 0.08 1.80", "Zn -0.06 0.04 -3.80", "Zn 2.18 3.17 0.14", "Zn -0.08 0.05 3.88", "Zn 3.36 0.10 -2.00", "Zn -1.17 3.17 2.25", "Zn 1.24 -3.10 -2.43", "S -0.95 -3.86 1.14"]}, "in_the_perfect_crystal": {"nearest_atoms": "4 S at 2.30 Å", "ang_off_its_site": 0.0, "host_atoms_that_moved_over_0.3_bonds": 0, "Lowdin_charge_e": 0.36, "moment_added_to_the_cell_muB": 0.0, "charge_correction_eV": 0.09, "atoms": ["Ga 0.00 0.00 0.00", "S 0.00 2.30 0.00", "S -2.17 -0.77 0.00", "S 1.08 -0.77 -1.88", "S 1.08 -0.77 1.88", "Zn 3.34 0.02 -1.90", "Zn -3.32 0.02 -1.95", "Zn -0.03 0.02 -3.84", "Zn 3.34 0.02 1.90", "Zn -1.12 3.12 -1.95", "Zn -3.32 0.02 1.95", "Zn -0.03 0.02 3.85", "Zn -1.12 3.12 1.95", "Zn 1.10 -3.16 1.90", "Zn -2.19 -3.16 0.00", "Zn 1.10 -3.16 -1.90", "Zn 2.25 3.12 0.00"]}}, "run_times": ["r²SCAN relaxation of the host alone in the dipole's cell, with a search for lower electronic states, in our DFT code (576 atoms): 40 s on one H100.", "a search of a defect's sites and shapes, with the learned potential PET-MAD, 2 runs (576 atoms): 175 to 262 s each on 16 vCPUs (AMD EPYC 9755).", "r²SCAN relaxation of the defect in the dipole's cell, with a search for lower electronic states, in our DFT code, 25 runs (576 atoms): 38 to 116 s each on one H100.", "relaxations with a learned potential, and not DFT, 8 runs (576 atoms): 3 to 14 s each on one shared H100.", "r²SCAN relaxation of the host after the guest has left, in the dipole's cell, with a search for lower electronic states, in our DFT code, 3 runs (576 atoms): 42 to 50 s each on one H100.", "HSE06 single point of the defect in the dipole's cell, with a search for lower electronic states, in our DFT code, 2 runs (576 atoms): 91 to 93 s each on one H100.", "HSE06 single point of the host alone in the dipole's cell, with a search for lower electronic states, in our DFT code (576 atoms): 89 s on one H100.", "r²SCAN relaxation of carriers that the clean core traps, in the dipole's cell, with a search for lower electronic states, in our DFT code, 2 runs (576 atoms): 45 to 57 s each on one H100.", "dielectric-dependent r²SCAN hybrid single point of the defect in the dipole's cell, with a search for lower electronic states, in our DFT code (576 atoms): 127 s on one H100.", "dielectric-dependent r²SCAN hybrid single point of the host alone in the dipole's cell, with a search for lower electronic states, in our DFT code (576 atoms): 123 s on one H100.", "r²SCAN relaxation of the host alone in the perfect supercell, with a search for lower electronic states, in our DFT code (576 atoms): 36 s on one H100.", "r²SCAN relaxation of the defect in the perfect supercell, with a search for lower electronic states, in our DFT code, 8 runs (576 atoms): 41 to 86 s each on one H100.", "HSE06 single point of the defect in the perfect supercell, with a search for lower electronic states, in our DFT code, 3 runs (576 atoms): 88 to 94 s each on one H100.", "HSE06 single point of the host alone in the perfect supercell, with a search for lower electronic states, in our DFT code (576 atoms): 92 s on one H100.", "dielectric-dependent r²SCAN hybrid single point of the defect in the perfect supercell, with a search for lower electronic states, in our DFT code (576 atoms): 124 s on one H100.", "dielectric-dependent r²SCAN hybrid single point of the host alone in the perfect supercell, with a search for lower electronic states, in our DFT code (576 atoms): 130 s on one H100."]}